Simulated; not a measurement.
{"formula": "VNi4Pt4", "space_group": "P1", "property": "relaxed structure and formation energy", "method": {"name": "r²SCAN", "program": "dft", "known_error": "On magnetic metals in our tests, it missed measured formation enthalpies by 0.08 eV per atom and volumes by 2% on average. Its competing phases and elements may have used any of our builds. Put on one zero, their energies agreed within 0.13 meV per atom in nine of ten, but about one magnetic run in fifty ended in another state."}, "notes": ["A learned potential took the relaxation's first steps, and DFT finished it. No distortion of lower symmetry was looked for, except any that an order of spins or orbitals brings, so the crystal may be unstable against one.", "The values with spin–orbit coupling rest on a further run, with no atom moved and the spins started along c. All the others leave it out.", "The hull is built from a list of measured and predicted phases of these elements, in the same method. Most of those were relaxed by a learned potential and then loosely by DFT, which in a few left the potential's cell as it was.", "In our tests the cohesive energies of 22 transition metals missed by 0.4 eV per atom on average, and a compound carries its elements' errors in proportion.", "The states at the Fermi level are averaged over about 0.1 eV.", "A label such as Ni1 counts that element's sites, in the structure's order.", "The formation energy is relative to bcc V, ferromagnetic fcc Ni and fcc Pt.", "Our list of phases has no other structure of this formula, so none was compared.", "r²SCAN can give a metal moments that are too large, or that the real one lacks, and can choose the wrong order."], "values": {"formation_energy_eV_per_atom": -0.235, "energy_above_hull_meV_per_atom": 55, "cohesive_energy_eV_per_atom": 5.35, "band_gap_eV": 0.0, "states_at_fermi_level_per_eV_per_atom": 0.98, "unenhanced_sommerfeld_coefficient_mJ_per_K2_per_mol_of_atoms": 2.31, "density_g_per_cm3": 15.08, "volume_Å3_per_atom": 13.05, "magnetic_order": "ferrimagnetic", "kind_of_order_is_decided_in_this_method": true, "net_moment_μB_per_formula_unit": 2.47, "formation_energy_with_spin_orbit_eV_per_atom": -0.23, "band_gap_with_spin_orbit_eV": 0.0, "states_at_fermi_level_with_spin_orbit_per_eV_per_atom": 0.99, "dimensions_of_bonding": 3, "is_polar": true, "nearest_neighbours_Å": {"Ni–Pt": 2.54, "V–Pt": 2.58}, "neighbours": {"V": "7 Pt at 2.58 to 2.73 Å and 5 Ni at 2.59 to 2.72 Å [cuboctahedron]", "Ni1 and Ni4": "6 Pt at 2.55 to 2.69 Å, 5 Ni at 2.59 to 2.71 Å and 1 V at 2.67 to 2.69 Å [cuboctahedron]", "Ni2": "7 Pt at 2.57 to 2.72 Å, 2 V at 2.59 and 2.72 Å and 3 Ni (1 at 2.60 and 2 at 2.67 Å) [cuboctahedron]", "Ni3": "6 Pt at 2.54 to 2.73 Å, 5 Ni at 2.60 to 2.68 Å and 1 V at 2.60 Å [cuboctahedron]", "Pt1, Pt2 and Pt4": "6 Ni at 2.54 to 2.73 Å, 2 V at 2.58 to 2.73 Å and 4 Pt at 2.64 to 2.78 Å [cuboctahedron]", "Pt3": "7 Ni at 2.56 to 2.69 Å, 1 V at 2.60 Å and 4 Pt at 2.64 to 2.72 Å [cuboctahedron]"}, "lowest_mixture_of_other_formulas": [{"formula": "VNi5Pt6", "space_group": "Cmmm", "share_of_atoms": 0.5, "formation_energy_eV_per_atom": -0.263, "structure_is_from": "Alexandria"}, {"formula": "VNiPt2", "space_group": "Pmmn", "share_of_atoms": 0.278, "formation_energy_eV_per_atom": -0.498, "structure_is_from": "Alexandria"}, {"formula": "Ni3Pt", "space_group": "Pm-3m", "share_of_atoms": 0.222, "formation_energy_eV_per_atom": -0.09, "structure_is_from": "the Materials Project"}], "energy_above_that_mixture_meV_per_atom": 55}, "structure": {"cell": {"a": 4.545, "b": 4.597, "c": 5.945, "alpha": 82.73, "beta": 74.79, "gamma": 79.41}, "sites": [["V", "1a", 0, 0, 0], ["Ni", "1a", 0.1097, 0.2273, 0.555], ["Ni", "1a", 0.2238, 0.4576, 0.1109], ["Ni", "1a", 0.3303, 0.6791, 0.6645], ["Ni", "1a", 0.8846, 0.7706, 0.4475], ["Pt", "1a", 0.421, 0.8955, 0.2321], ["Pt", "1a", 0.538, 0.1178, 0.7755], ["Pt", "1a", 0.6827, 0.3279, 0.3336], ["Pt", "1a", 0.8035, 0.5536, 0.8817]], "relaxed_in": "r²SCAN", "before_relaxation": {"source": "a calculated one from the Alexandria database", "space_group": "P1", "cell": {"a": 4.575, "b": 4.632, "c": 5.99, "alpha": 82.74, "beta": 74.85, "gamma": 79.3}, "sites": [["V", "1a", 0, 0, 0], ["Ni", "1a", 0.1068, 0.2266, 0.5582], ["Ni", "1a", 0.2231, 0.462, 0.1119], ["Ni", "1a", 0.3258, 0.6819, 0.6672], ["Ni", "1a", 0.8843, 0.7739, 0.4474], ["Pt", "1a", 0.4208, 0.899, 0.2329], ["Pt", "1a", 0.5371, 0.1213, 0.7765], ["Pt", "1a", 0.6814, 0.3307, 0.3345], ["Pt", "1a", 0.7983, 0.5568, 0.884]]}}, "run_times": {"relaxation_and_ground_state": ["The learned potential PET-OMat, first guess at the structure, which DFT may not use (9 atoms): 14 s on 4 vCPUs (AMD EPYC).", "r²SCAN single point (9 atoms, 80 k-points, spin-polarised): 4.3 min on 4 vCPUs (Intel Xeon).", "r²SCAN single point, 2 runs (18 atoms, spin-polarised, light settings): 10 min (240 k-points) and 11 min (245 k-points) on 32 vCPUs (Intel Xeon).", "r²SCAN single point (18 atoms, 216 k-points, spin-polarised, light settings): 34 min on 16 vCPUs (AMD EPYC).", "r²SCAN relaxation (9 atoms, 320 k-points, spin-polarised, 5 steps): 42 s on 16 vCPUs (AMD EPYC).", "r²SCAN single point, 44 runs: from 15 s (9 atoms, 432 k-points, light settings) to 5.9 min (18 atoms, 216 k-points, spin-polarised, light settings) on 16 vCPUs, summing to 62 min.", "r²SCAN single point, with its SCF unconverged, 3 runs (18 atoms, spin-polarised, light settings): from 6.4 min (216 k-points) to 15 min (240 k-points) on 16 vCPUs (AMD EPYC), summing to 34 min.", "r²SCAN single point with band energies, 2 runs (9 atoms, 792 k-points, bands at 497 k-points, spin-polarised): 89 s to 1.7 min each on 16 vCPUs (AMD EPYC).", "r²SCAN single point with density of states (9 atoms, 160 k-points, 1,280-point k-mesh for the density of states, spin-polarised): 47 s on 16 vCPUs (AMD EPYC).", "r²SCAN+SOC single point with density of states (9 atoms, 160 k-points, 1,280-point k-mesh for the density of states): 3.1 min on 16 vCPUs (AMD EPYC).", "Together these used 48 vCPU-hours."]}}